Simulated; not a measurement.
{"formula": "Cu2NiO4", "space_group": "Fdd2", "property": "orbital make-up of the electronic states", "method": {"name": "r²SCAN+U (U = 3 eV on Cu and 2.4 eV on Ni), with Löwdin's projections of the states", "program": "our DFT code", "known_error": "In our tests on eleven compounds of Cr to Ni, VASP's U, which acts on other orbitals than our DFT code's, gave the d states 1 to 9 points more of the valence edge, in one made the lowest empty state another band's, and moved the d states' centre up by up to 0.4 eV and the anion's p down by up to 0.6 in the five where those were compared, while another choice of orbitals often changes a share by 10 to 60% of itself."}, "notes": ["Our DFT code projects the states on free atoms' orbitals, made orthogonal by Löwdin's method, and our own script averages over energy, so counts and shares are approximate.", "A shell's centre is the mean energy of the middle 80% of its filled states, over all its element's atoms, and its marks are the means around their 10% and 90% points. Its count includes its share of the bonds, so a formally empty shell has one too.", "What a shell has below the lowest energy that is counted, as in the 2s bands of N, O and F, is left out, so its count can be short.", "Energies are from the valence-band top, and states are counted down to −12 eV. A shell may have gaps between its marks, so its centre is a mean and needn't be a level. Weight in a distant band can pull a mark far out, and the centre too.", "The U lowers the filled states of the shell that it acts on and raises the empty ones, so these figures depend on its size.", "The shares of the highest filled and the lowest empty state are means over any states that are degenerate with them. Those within 0.3 eV can differ, since a flatter band nearby can outweigh that state.", "The rest of the states lies in shells that aren't named, such as most elements' outer s, or in no orbital, as between the atoms. Most metals' empty p shells aren't projected on, so their neighbours' counts and shares take in part of that weight.", "The remaining notes are on the crystal's structure and ground state.", "In our tests on oxides of divalent Mn or Ni, the gap in r²SCAN with a U was mostly too narrow, by up to 1.8 eV.", "r²SCAN+U can choose the wrong magnetic order, or give one to a crystal that really has none.", "With a U, an order of the d orbitals can distort a crystal far more than it really does."], "caution": "The crystal's structure or ground state is in some doubt; see the notes after the results.", "values": {"filled_shells": {"Cu 3d": {"electrons_per_atom": 9.1, "centre_eV": -4.2, "lower_mark_eV": -6.2, "upper_mark_eV": -1.9}, "Ni 3d": {"electrons_per_atom": 8.1, "centre_eV": -2.96, "lower_mark_eV": -5.5, "upper_mark_eV": -1.1}, "O 2p": {"electrons_per_atom": 5.0, "centre_eV": -3.14, "lower_mark_eV": -6.2, "upper_mark_eV": -0.7}}, "shares_within_0.3_eV_of_the_valence_band_top_percent": {"O 2p": 69, "Ni 3d": 15, "Cu 3d": 14, "the rest": 3}, "shares_within_0.3_eV_of_the_conduction_band_bottom_percent": {"O 2p": 48, "Cu 3d": 41, "Ni 3d": 4, "the rest": 7}, "shares_of_the_highest_filled_state_percent": {"O 2p": 71, "Ni 3d": 16, "Cu 3d": 11, "the rest": 2}, "shares_of_the_lowest_empty_state_percent": {"O 2p": 46, "Cu 3d": 45, "Ni 3d": 2, "the rest": 7}}, "structure": {"cell": {"a": 8.189, "b": 10.586, "c": 6.598}, "sites": [["Cu", "16b", 0.093, 0.1166, 0], ["Ni", "8a", 0, 0, 0.4476], ["O", "16b", 0.0679, 0.1235, 0.7214], ["O", "16b", 0.1211, 0.1244, 0.2718]], "relaxed_in": "r²SCAN+U (U = 3 eV on Cu and 2.4 eV on Ni)", "starting_structure": "a calculated one from the Alexandria database"}, "ground_state": {"method": "r²SCAN+U", "program": "our DFT code", "energy_above_hull_meV_per_atom": 126, "magnetic_order": "antiferromagnetic"}, "notes_on_the_results": {"notes": ["The remaining notes are on the crystal's structure and ground state.", "The crystal's relaxation began in space group I4_1/amd with 14 atoms in the primitive cell, and didn't keep that symmetry.", "The electrons with a U may settle in several states, and this is the lowest that a search found in this cell."]}, "run_times": {"this_property": ["Our DFT code, r²SCAN+U single point with density of states (28 atoms, 120 k-points, 720-point k-mesh for the density of states, spin-polarised): 6.2 min on 16 vCPUs (AMD EPYC)."]}}